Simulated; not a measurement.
{"formula": "ZnTe", "space_group": "F-43m", "property": "a dopant's or impurity's charge states, levels and formation energy", "of": {"defect": "As on Te's site"}, "series": ["Guests on Te's site in ZnTe (F-43m)", "As on Te's site in different crystals"], "results": {"r²SCAN+rVV10": {"method": {"name": "r²SCAN+rVV10 supercell at one k-point, searched from several starting structures in PBEsol, corrected for its size, and set against HSE06's band edges, with the energies of the states that are stable or nearly so from a larger supercell of 128 atoms", "program": "VASP 6.6.1 for the supercells and the alignment of the band edges, and our DFT code for the host's permittivities, gap in HSE06 and competing phases, with our own scripts for the search, the relaxations and the size correction", "known_error": "As it's run here, 23 levels of single acceptors were 0.20 eV from measured ones on average, or 48% of their mean depth, and mostly too deep. It gave no value for 1 more, which may be the harder ones. The tests of the method as it's run here weren't blind: the calculation, and our rules for which values count, were refined after results on those cases had been seen, though nothing was fitted to them. With earlier builds and no larger supercell, a blind test missed our pass mark on 15 acceptors, whose depths were 0.20 eV from measured ones on average (75% of the mean depth), and mostly too large. Formation energies were checked only for 8 interstitial 3d metals in Si, and were 0.43 eV (16%) from measured ones on average, and mostly too low.", "formation_energies": "They are VASP's, all raised by 0.01 eV, which is our DFT code's difference from it on single points at a charge of −1, each with its own elements. That is because VASP's PAW files here are lighter."}, "values": {"host_band_gap_in_HSE06_eV": 2.32, "stable_charges": [0, -1], "transition_levels": [{"charges": "0/-1", "rests_on": "a hydrogen-like model with r²SCAN's band mass", "above_valence_band_eV": 0.07, "below_conduction_band_eV": 2.25, "kind": "shallow acceptor"}], "formation_energy_with_fermi_level_at_valence_band_top_eV": {"0": 0.96, "-1": 1.04}, "formation_energy_with_fermi_level_in_mid_gap_eV": -0.12, "growth_for_these_energies": {"favours_the_defect": "most", "chemical_potentials_from_elements_at_0_K_eV": {"As": -0.2, "Te": -0.87}, "in_equilibrium_with": ["solid Zn₃As₂ from the Materials Project", "solid ZnAs₂ from the Materials Project"]}}, "bader_charges": {"method": "Bader's partition of r²SCAN+rVV10's density in our DFT code, on VASP's structures and spins, in units of e. They are usually much smaller than formal charges.", "by_the_cell's_charge": {"−1": {"guest": -0.79, "atom_that_it_replaces": -0.6, "nearest_neighbours": [{"element": "Zn", "count": 4, "mean_charge": 0.58, "in_the_perfect_crystal": 0.6}]}}}, "second_code": {"method": "Our DFT code repeated the stable states in r²SCAN+rVV10 as single points on VASP's structures and spins, with its own PAW files and its own energies of the elements. It then searched each for a lower electronic state, with the spin free and the atoms held. The structures, the band edges, any change in a larger supercell and any hydrogen-like estimate are taken from the first calculation, so those aren't checked.", "formation_energy_from_the_elements_in_mid_gap": {"VASP_eV": 0.54, "dft_eV": 0.55, "difference_as_percent": 1.9}, "search_by_charge": {"−1": "It found no state more than 0.05 eV lower."}}}, "HSE06": {"method": {"name": "HSE06 supercell at one k-point, with the atoms relaxed from where r²SCAN+rVV10 left them after a search in PBEsol, and also from where the other hybrid did, and corrected for its size, with r²SCAN+rVV10's changes of energy in a larger supercell of 128 atoms", "program": "Our DFT code, after the semilocal runs in VASP 6.6.1, with our own scripts for the search, the relaxations and the size correction", "known_error": "As it's run here, 22 levels of single acceptors were 0.12 eV from measured ones on average, or 29% of their mean depth. It gave no value for 2 more, which may be the harder ones. The tests of the method as it's run here weren't blind: the calculation, and our rules for which values count, were refined after results on those cases had been seen, though nothing was fitted to them."}, "values": {"host_band_gap_eV": 2.32, "stable_charges": [0, -1], "transition_levels": [{"charges": "0/-1", "above_valence_band_eV": 0.22, "below_conduction_band_eV": 2.11, "doubt": "Its hole may be widely spread, which in so small a cell makes it too deep"}]}, "second_code": {"method": "For a random sample, VASP repeated this study in HSE06 with its own PAW files, from the same structures of r²SCAN's, which it relaxed. It shares the host's gap, the step from the supercell's k-point to the valence-band top, the permittivity and r²SCAN's changes in a larger supercell. It tried only the spins that r²SCAN had, and made no search for a lower state.", "levels_above_valence_band": {"(0/−1)": {"dft_eV": 0.22, "VASP_eV": 0.22, "difference_as_percent_of_the_gap": 0.3}}, "formation_energy_from_the_elements_in_mid_gap": {"dft_eV": 0.6, "VASP_eV": 0.6, "difference_as_percent": 0.3}}}, "DD-RSH-CAM": {"method": {"name": "DD-RSH-CAM supercell at one k-point, with the atoms relaxed from where r²SCAN+rVV10 left them after a search in PBEsol, and corrected for its size, with r²SCAN+rVV10's changes of energy in a larger supercell of 128 atoms", "program": "Our DFT code, after the semilocal runs in VASP 6.6.1, with our own scripts for the search, the relaxations and the size correction", "known_error": "As it's run here, 20 levels of single acceptors were 0.53 eV from measured ones on average, or 122% of their mean depth, and mostly too deep. We count that as a miss. It gave no value for 4 more, which may be the harder ones. The tests of the method as it's run here weren't blind: the calculation, and our rules for which values count, were refined after results on those cases had been seen, though nothing was fitted to them."}, "values": {"stable_charges": null, "transition_levels": null}, "second_code": {"method": "For a random sample, VASP repeated this study in DD-RSH-CAM with its own PAW files, from the same structures of r²SCAN's, which it relaxed. It shares the host's gap, the step from the supercell's k-point to the valence-band top, the permittivity and r²SCAN's changes in a larger supercell. It tried only the spins that r²SCAN had, and made no search for a lower state."}}}, "formation_energy_from_the_elements_in_mid_gap": {"about": "The guest comes from its element at 0 K, and any atom that it replaces returns to its own, so no compound limits their chemical potentials. The Fermi level is in the middle of HSE06's gap, and each method has its own lowest charge there. The elements have r²SCAN's structures and magnetic orders in each method, but for weak moments and moves worth under 0.05 eV, and any change that r²SCAN found in a larger supercell is added in each. Unless it's noted otherwise, the r²SCAN and rev-vdW-DF2 values are VASP's, shifted by our DFT code's difference from it on single points in r²SCAN. The HSE06 value comes from the same code and supercells as its levels, with no dispersion forces. The rev-vdW-DF2 value comes from single points in VASP on r²SCAN's structures and spins, at each charge within 0.5 eV of the lowest in r²SCAN. HSE06's and rev-vdW-DF2's formation energies haven't been checked against measurements.", "r²SCAN+rVV10": {"program": "VASP, shifted towards our DFT code", "charge": -1, "energy_eV": 0.55}, "HSE06": {"program": "our DFT code", "charge": -1, "energy_eV": 0.6, "by_charge_with_fermi_level_at_valence_band_top_eV": {"0": 1.54, "−1": 1.76}}, "rev-vdW-DF2": {"program": "VASP, shifted towards our DFT code", "charge": -1, "energy_eV": 0.37}, "agreement": {"on_the_sign": "they agree", "spread_eV": 0.23, "spread_as_percent_of_the_mean_size": 45}}, "explaining_quantities": {"about": "These are for the first supercell, and the charges that came out stable, except those whose energy is only an estimate. Each functional relaxes from the last one's structure, and stops once it's predicted to gain under 8 meV more (16 in r²SCAN, after its first step), so distances may be a few hundredths of an Å off its own minimum, or still the last one's. One k-point can split bonds that should be equal, by as much as 6% for a soft centre in a narrow gap, and so a splitting of that size doesn't show a real distortion. A guest's move off its site may be false too. Orbitals are Kohn–Sham ones at the supercell's one k-point, which misses the band edges, and count from that functional's own valence-band top with no correction for the cell's charge, so they aren't transition levels. The nearest atoms needn't all be bonded.", "host_band_edges_on_r²SCAN+rVV10's_structure_with_the_mean_potentials_aligned": {"r²SCAN+rVV10": {"valence_band_top_eV": 0.0, "conduction_band_bottom_eV": 1.84}, "HSE06": {"valence_band_top_eV": -0.28, "conduction_band_bottom_eV": 2.05}}, "host_static_permittivity_in_r²SCAN_principal_values": [10.3, 10.3, 10.3], "r²SCAN+rVV10": {"moments_and_shares": "within VASP's atomic spheres", "nearest_atoms_of_the_replaced_atom_Å": {"Zn": [2.63, 2.63, 2.64, 2.64]}, "by_charge": {"-1": {"no_atom_moved_in_this_functional": true, "nearest_atoms_Å": {"Zn": [2.4, 2.4, 2.4, 2.4]}, "guest_off_its_site_Å": 0.01, "largest_move_of_a_host_atom_Å": 0.24, "the_cell's_moment_μB": 0, "highest_filled_orbital": {"eV": 0.03, "percent_on_the_guest": 7}, "lowest_empty_orbital": {"eV": 2.6, "percent_on_the_guest": 1}}}}, "HSE06": {"moments_and_shares": "Hirshfeld's and Voronoi's, in our DFT code", "nearest_atoms_of_the_replaced_atom_Å": {"Zn": [2.63, 2.63, 2.64, 2.64]}, "by_charge": {"0": {"no_atom_moved_in_this_functional": true, "nearest_atoms_Å": {"Zn": [2.4, 2.4, 2.42, 2.42]}, "guest_off_its_site_Å": 0.01, "largest_move_of_a_host_atom_Å": 0.22, "the_cell's_moment_μB": 1, "moment_on_the_guest_μB": 0.11, "highest_filled_orbital": {"eV": -0.06, "percent_on_the_guest": 5}, "lowest_empty_orbital": {"eV": 0.21, "percent_on_the_guest": 10}}, "-1": {"no_atom_moved_in_this_functional": true, "nearest_atoms_Å": {"Zn": [2.4, 2.4, 2.4, 2.4]}, "guest_off_its_site_Å": 0.01, "largest_move_of_a_host_atom_Å": 0.24, "the_cell's_moment_μB": 0, "highest_filled_orbital": {"eV": -0.01, "percent_on_the_guest": 8}, "lowest_empty_orbital": {"eV": 3.14, "percent_on_the_guest": 1}}}}, "DD-RSH-CAM": {"moments_and_shares": "Hirshfeld's and Voronoi's, in our DFT code", "nearest_atoms_of_the_replaced_atom_Å": {"Zn": [2.63, 2.63, 2.64, 2.64]}, "by_charge": {"0": {"is_settled": false, "nearest_atoms_Å": {"Zn": [2.4, 2.41, 2.44, 2.44]}, "guest_off_its_site_Å": 0.03, "largest_move_of_a_host_atom_Å": 0.22, "the_cell's_moment_μB": 1, "moment_on_the_guest_μB": 0.15, "highest_filled_orbital": {"eV": -0.07, "percent_on_the_guest": 6}, "lowest_empty_orbital": {"eV": 0.48, "percent_on_the_guest": 13}}, "-1": {"is_settled": false, "no_atom_moved_in_this_functional": true, "nearest_atoms_Å": {"Zn": [2.4, 2.4, 2.4, 2.4]}, "guest_off_its_site_Å": 0.01, "largest_move_of_a_host_atom_Å": 0.24, "the_cell's_moment_μB": 0, "highest_filled_orbital": {"eV": 0.01, "percent_on_the_guest": 9}, "lowest_empty_orbital": {"eV": 3.55, "percent_on_the_guest": 1}}}}}, "structure": {"host": {"relaxed_in": "r²SCAN+rVV10", "relaxed_by": "our DFT code", "cell": {"a": 6.081}, "sites": [["Zn", "4a", 0, 0, 0], ["Te", "4c", 0.25, 0.25, 0.25]], "starting_structure": "a measured one from the Crystallography Open Database"}, "defect_in_r²SCAN+rVV10": {"supercell_vectors_Å": [[9.122, 0.0, -9.122], [0.0, 9.122, -9.122], [9.122, 9.122, 0.0]], "the_16_nearest_atoms_from_the_guest_by_charge_Å": {"-1": [["Zn", 1.38, 1.38, -1.39], ["Zn", 1.38, -1.39, 1.38], ["Zn", -1.38, -1.39, -1.38], ["Zn", -1.39, 1.38, 1.39], ["Te", -0.03, 3.01, 3.01], ["Te", 3.01, 3.01, -0.03], ["Te", 3.01, -0.04, 3.01], ["Te", 0.02, 3.01, -3.02], ["Te", -3.02, 3.01, 0.02], ["Te", -3.02, -0.04, -3.02], ["Te", 3.02, 0.01, -3.02], ["Te", 3.02, -3.03, 0.01], ["Te", 0.01, -3.03, 3.02], ["Te", -3.03, 0.01, 3.02], ["Te", -0.02, -3.03, -3.02], ["Te", -3.02, -3.03, -0.02]]}}}, "notes": {"on all the methods": ["Charges from +1 to −1 were calculated, in a supercell of 54 atoms whose images lie 12.9 Å apart. There, at one mean-value k-point, away from Γ, VASP relaxed 27 defect structures with PBEsol, and then, with r²SCAN+rVV10, the best at each charge that the defect held. A relaxation stops, often at its first step in the second functional, once it is predicted to gain under 4 meV more in the first or 8 meV in the second (16 after its first step), and that gain is counted. One that runs out of steps may have up to 50 meV left. The size correction (after Kumagai and Oba) uses a static permittivity of 10.3. Of the structures in PBEsol, 16 began from random distortions, at charges of +1 and −1, and twelve of these came to no usable end. Where PBEsol left other forms near the best there, the lowest few were relaxed in r²SCAN+rVV10 too. Last, one in PBEsol began from the best structure of a nearby charge. That stage found no clearly lower state that is counted.", "Every value leaves out spin–orbit coupling, which in r²SCAN+rVV10 narrows the host's gap by 0.27 eV (15%).", "The host was relaxed with its symmetry kept. On a coarser k-mesh that both codes took, VASP's gap with the supercell's PAW files differs from our DFT code's in HSE06 by −0.140 eV (−6.0%), and in DD-RSH-CAM by −0.109 eV (−3.9%). The conduction-band bottom is set by our DFT code's gap, so depths below it from VASP's cells would change by as much against VASP's own.", "DD-RSH-CAM's share of exact exchange comes from the electronic permittivity in r²SCAN, and wasn't made self-consistent. Fitted to the screening in the random-phase approximation on r²SCAN's bands, its inverse range is 1.19 Å⁻¹.", "The search can still miss a lower structure. In 91 settled defects of a random sample, twelve further random starting structures at each charge that they held lowered the least energy at some Fermi level by over 0.1 eV in 11, in r²SCAN's first supercell. The median of those falls was 0.4 eV (17% of the gap), and the largest 1.9 eV. Counting unstable charges too, 27 of 424 states fell by over 0.1 eV. This record's values include no such further random structures.", "To scale any error here, 0.1 eV is 4.3% of this crystal's gap in HSE06. The tests and other runs of ours that the methods' notes cite mostly used earlier builds of the programs."], "on r²SCAN+rVV10": ["Aligned by the mean electrostatic potential, HSE06's valence-band top lies 0.28 eV below r²SCAN+rVV10's, and its conduction-band bottom 0.21 eV above r²SCAN+rVV10's, whose gap is 1.84 eV with the supercell's settings. Unless it is said below, a deep level stays put while those edges move, so its depth changes by that edge's shift.", "With r²SCAN+rVV10, VASP also relaxed the states that are stable or nearly so in a larger supercell, of 128 atoms whose images lie 17.2 Å apart, and corrected them likewise. That changed their energies by −0.01 eV at −1. The results include those changes, while the structures are the first cell's. Any other charge takes the change of the nearest one that was repeated. Counting from the valence-band top, the first cell alone gave (0/−1) shallow, about 0.075 eV from the valence-band top by a hydrogen-like model.", "The level (0/−1) is shallow: no deeper state of its hole was found by a search that began in PBEsol, and a hydrogen-like model with a calculated band mass of 0.59 free-electron masses binds it by roughly 0.075 eV. No positive state was found to be stable in the gap (though the crossing (+1/−1) lies only 0.20 eV inside the valence band).", "At a charge of −1, it has 4 Zn at 2.40 Å, where Te had 4 Zn at 2.63 Å.", "At a charge of +1 it or the atoms near it can rearrange, but the best such structure that was found misses being stable by 0.48 eV where it comes nearest: it has 3 Zn at 2.45 to 2.48 Å and 1 Te at 2.75 Å, where Te had 4 Zn at 2.63 Å (of which 1 Zn is now 3.42 Å away), and lies 0.7 Å off the site, and one Te atom has moved 0.9 Å towards the defect's site.", "With the Fermi level less than 1.28 eV below the conduction-band bottom its energy is below zero, so it would form until it had pushed the Fermi level back.", "The chemical potentials rest on energies at 0 K in r²SCAN+rVV10, by our DFT code, of the elements, the host and any competing phases, each relaxed within its symmetry and searched for lower magnetic states in small cells. Those phases were picked from lists of known and predicted crystals by earlier calculations and learned potentials' estimates, so one may have been missed. Unmeasured cells that seem to be only the host with a little of the guest weren't counted.", "Only the nearest neighbours are listed, so longer bonds may be left out."], "on HSE06": ["Our DFT code then relaxed the perfect cell and four of the defect's structures in HSE06, on the same lattice but without dispersion forces. The perfect cell's atoms hardly moved. The valence-band top is the perfect cell's highest level, moved by HSE06's step from its k-point to the true top, and the gap of 2.3 eV is HSE06's by our DFT code.", "A carrier is widely spread in the hybrid. In so small a cell such a hole's exchange with itself and the size correction tend to make its level too deep, and it may really be shallow.", "At each structure's end our DFT code searched for a lower electronic state, with the net spin free. The atoms were held in that search, so it can miss a state that is lower only once they have moved. For the states that count it found none more than 0.03 eV lower.", "At a charge of +1 the defect was also relaxed from the structure and spin that it has in DD-RSH-CAM, which gave the state that counts, whose gain on relaxing is from there.", "With r²SCAN+rVV10, VASP also relaxed the states that are stable or nearly so in a larger supercell, of 128 atoms whose images lie 17.2 Å apart, and corrected them likewise. That changed their energies by −0.01 eV at −1. HSE06 wasn't run in that cell, and its energies at those charges are given the same changes. Any other charge takes the change of the nearest one that was repeated.", "As the Fermi level rises through the gap, the defect's charge goes from 0 to −1. (0/−1) lies 0.22 eV above the valence-band top and 2.11 eV below the conduction-band bottom. No positive state was found to be stable in the gap (though the crossing (+1/0) lies only 0.46 eV inside the valence band).", "Counting from the valence-band top, the study from r²SCAN+rVV10's energies, in the same gap, has (0/−1) shallow, about 0.075 eV from the valence-band top by a hydrogen-like model.", "At a charge of −1, it has 4 Zn at 2.40 Å, where Te had 4 Zn at 2.63 Å. At a charge of 0, with one unpaired electron, it has 4 Zn at 2.41 Å, where Te had 4 Zn at 2.63 Å.", "At a charge of +1 it can rearrange, but the best such structure that was found misses being stable by 0.46 eV where it comes nearest: it has 4 Zn at 2.48 to 2.69 Å and 1 Te at 2.73 Å, where Te had 4 Zn at 2.63 Å, and lies 0.6 Å off the site, and one Te atom has moved 1.1 Å towards the defect's site.", "The defect's own relaxation in HSE06 gained 0.02 eV at +1, 0.00 eV at 0 and 0.00 eV at −1. At a charge of 0 a carrier has a wide orbital, which in so small a cell gains up to 0.09 eV too much by exchange with itself, so it may be bound that much less.", "The following capture's numbers are only for information, and aren't settled, since a carrier has a wide orbital, which so small a cell confines. At a charge of 0 the defect can capture an electron from the conduction-band bottom, which frees 2.11 eV. The atoms then move, by 0.6 amu^½ Å in mass-weighted distance, and give 0.06 eV to phonons, so the emission peaks at 2.05 eV. Of that relaxation, 0.04 eV is the correction for the cell's size, mostly for the ions' polarisation beyond it. The motion and its forces are only those within the cell. They relax too little within the cell for the phonons' energy to be told from noise, but by a classical estimate the band is 0.13 eV wide at half its height at 300 K. As it came, that energy is 24 meV, for a Huang–Rhys factor of 2.5, which is only for information. The two states' parabolas cross 17.3 eV up, which is the classical barrier to capture without light. Any error in HSE06's gap passes into these energies.", "Only the nearest neighbours are listed, so longer bonds may be left out."], "on DD-RSH-CAM": ["Our DFT code then relaxed the perfect cell and three of the defect's structures in DD-RSH-CAM, on the same lattice but without dispersion forces. The perfect cell's atoms hardly moved. The valence-band top is the perfect cell's highest level, moved by DD-RSH-CAM's step from its k-point to the true top, and the gap of 2.8 eV is DD-RSH-CAM's by our DFT code. DD-RSH-CAM's share of exact exchange falls from 100% at short range to 13% at long range, which is the inverse of the crystal's electronic permittivity, and is half way between at 0.4 Å.", "At each structure's end our DFT code searched for a lower electronic state, with the net spin free. The atoms were held in that search, so it can miss a state that is lower only once they have moved. For the states that count it found none more than 0.03 eV lower.", "With r²SCAN+rVV10, VASP also relaxed the states that are stable or nearly so in a larger supercell, of 128 atoms whose images lie 17.2 Å apart, and corrected them likewise. That changed their energies by −0.01 eV at −1. DD-RSH-CAM wasn't run in that cell, and its energies at those charges are given the same changes. Any other charge takes the change of the nearest one that was repeated.", "Its levels in DD-RSH-CAM aren't settled, since at a charge of 0 a carrier has a wide orbital, which in so small a cell gains up to 0.2 eV too much by exchange with itself.", "Counting from the valence-band top, the study from r²SCAN+rVV10's energies, in HSE06's gap of 2.3 eV, has (0/−1) shallow, about 0.075 eV from the valence-band top by a hydrogen-like model.", "These further numbers aren't settled. By DD-RSH-CAM's own states, at +1, 0 and −1, (0/−1) lies 0.37 eV above the valence-band top. The energy of so spread a hole depends on the cell. At its one k-point, the perfect crystal's highest filled level lies 0.11 eV below the valence-band top, and the hole gains up to 0.20 eV by exchange with itself."]}, "run_times": ["HSE06 single point, with a search for lower states, in our DFT code (54 atoms): 269 s on 8 vCPUs (AMD EPYC).", "HSE06 relaxation, with a search for lower states, in our DFT code (54 atoms): 138 s on 8 vCPUs (AMD EPYC).", "HSE06 band edges of the host in our DFT code (2 atoms): 6 s on 16 vCPUs (AMD EPYC).", "HSE06 relaxation, with a search for lower states, in our DFT code, 4 runs (54 atoms): 12 to 20 s each on one H200.", "DD-RSH-CAM single point, with a search for lower states, in our DFT code (54 atoms): 371 s on 8 vCPUs (AMD EPYC).", "DD-RSH-CAM relaxation, with a search for lower states, in our DFT code (54 atoms): 108 s on 8 vCPUs (AMD EPYC).", "DD-RSH-CAM band edges of the host in our DFT code (2 atoms): 7 s on 16 vCPUs (AMD EPYC).", "DD-RSH-CAM relaxation, with a search for lower states, in our DFT code, 4 runs (54 atoms): 15 to 27 s each on one H200.", "HSE06 single point, with a search for lower states, in our DFT code (54 atoms): 9 s on one H200.", "HSE06 single point of a reference in our DFT code, 2 runs (2 to 3 atoms): 22 to 28 s each on 8 vCPUs (AMD EPYC).", "r²SCAN+rVV10 single point, with a search for lower states, in our DFT code, 2 runs (54 atoms): 44 to 55 s each on 8 vCPUs (AMD EPYC).", "r²SCAN+rVV10 single point of a reference in our DFT code, 2 runs (2 to 3 atoms): 8 to 12 s each on 8 vCPUs (AMD EPYC, Intel Xeon)."]}